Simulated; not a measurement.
{"formula": "LiYMgCl6", "space_group": "P-31c", "property": "relaxed structure and formation energy", "method": {"name": "r²SCAN", "program": "dft", "known_error": "On oxides and halides in our tests, it missed measured formation enthalpies by 0.07 eV per atom and volumes by 1% on average. Its competing phases and elements may have used any of our builds. Put on one zero, their energies agreed within 0.13 meV per atom in nine of ten, but about one magnetic run in fifty ended in another state."}, "notes": ["A learned potential took the relaxation's first steps, and DFT finished it. No distortion of lower symmetry was looked for, except any that an order of spins or orbitals brings, so the crystal may be unstable against one.", "The hull is built from a list of measured and predicted phases of these elements, in the same method. Most of those were relaxed by a learned potential and then loosely by DFT, which in a few left the potential's cell as it was.", "In our tests the cohesive energies of 22 transition metals missed by 0.4 eV per atom on average, and a compound carries its elements' errors in proportion.", "The formation energy is relative to bcc Li, hcp Y (ferromagnetic in r²SCAN, unlike the real metal; the moments lower that metal by about 40 meV per Y atom), hcp Mg and Cl₂ molecules.", "Our list of phases has no other structure of this formula, so none was compared.", "The gap of a halide in r²SCAN is typically 25 to 35% too narrow, by our tests."], "values": {"formation_energy_eV_per_atom": -2.331, "energy_above_hull_meV_per_atom": 20, "cohesive_energy_eV_per_atom": 4.02, "band_gap_eV": 5.29, "gap_is_direct": false, "least_direct_gap_eV": 5.41, "density_g_per_cm3": 2.58, "volume_Å3_per_atom": 23.81, "magnetic_order": "none", "dimensions_of_bonding": 3, "is_polar": false, "nearest_neighbours_Å": {"Mg–Cl": 2.51, "Y–Cl": 2.64, "Li–Cl": 2.68}, "neighbours": {"Li": "6 Cl at 2.68 Å [LiCl₆ octahedron]", "Y": "6 Cl at 2.64 Å [YCl₆ octahedron, angles 84 to 93°]", "Mg": "6 Cl at 2.51 Å [MgCl₆ octahedron]", "Cl": "1 Mg at 2.51 Å, 1 Y at 2.64 Å and 1 Li at 2.68 Å"}, "shortest_distances_of_other_pairs_Å": {"Y–Mg": 3.75}, "lowest_mixture_of_other_formulas": [{"formula": "YCl3", "space_group": "C2/m", "share_of_atoms": 0.444, "formation_energy_eV_per_atom": -2.627, "structure_is_from": "the Materials Project"}, {"formula": "Li2MgCl4", "space_group": "Imma", "share_of_atoms": 0.389, "formation_energy_eV_per_atom": -2.116, "structure_is_from": "the Materials Project"}, {"formula": "MgCl2", "space_group": "R-3m", "share_of_atoms": 0.167, "formation_energy_eV_per_atom": -2.164, "structure_is_from": "the Materials Project"}], "energy_above_that_mixture_meV_per_atom": 20}, "structure": {"cell": {"a": 6.502, "c": 11.702}, "sites": [["Li", "2b", 0, 0, 0], ["Y", "2c", "1/3", "2/3", 0.25], ["Mg", "2d", "2/3", "1/3", 0.25], ["Cl", "12i", 0.0156, 0.35, 0.6274]], "relaxed_in": "r²SCAN", "before_relaxation": {"source": "a calculated one from the Alexandria database", "space_group": "P-31c", "cell": {"a": 6.569, "c": 11.877}, "sites": [["Li", "2b", 0, 0, 0], ["Y", "2c", "1/3", "2/3", 0.25], ["Mg", "2d", "2/3", "1/3", 0.25], ["Cl", "12i", 0.0149, 0.3512, 0.6287]]}}, "notes_on_the_results": {"notes": ["Through its 6 Cl, Li shares corners with 6 Y and 6 Mg. Through its 6 Cl, Y shares edges with 3 Mg, and corners with 6 Li. Through its 6 Cl, Mg shares edges with 3 Y, and corners with 6 Li.", "No moments survive from a start with parallel spins.", "The band gap is indirect, from Γ to a point near k = (0.67, −0.33, 0.17). The least direct gap lies at M. Here k is in the reciprocal axes of the conventional cell."]}, "run_times": {"relaxation_and_ground_state": ["The learned potential PET-MAD, first guess at the structure, which DFT may not use (18 atoms): 19 s on 4 vCPUs (Intel Xeon).", "r²SCAN single point, 2 runs (18 atoms): 20 s (32 k-points, spin-polarised) and 21 s (144 k-points) on 4 vCPUs (Intel Xeon).", "r²SCAN relaxation (18 atoms, 32 k-points, 4 steps): 14 s on 4 vCPUs (Intel Xeon).", "r²SCAN single point with band energies, 2 runs (18 atoms, 32 k-points): 7 s (bands at 31 k-points) and 11 s (bands at 34 k-points) on 16 vCPUs (Intel Xeon).", "r²SCAN single point with band energies (18 atoms, 32 k-points, bands at 8 k-points): 12 s on 4 vCPUs (Intel Xeon).", "Together these used 11 vCPU-minutes."]}}